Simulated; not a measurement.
{"what": "the Zr 3d, Hf 4f and O 1s XPS lines at a defect", "defect": "a vacancy of O", "place": "3.0 Å into the orthorhombic Hf₀.₅Zr₀.₅O₂ from interface 1, orthorhombic Hf₀.₅Zr₀.₅O₂(100) under amorphous SiO₂", "stack": "orthorhombic Hf₀.₅Zr₀.₅O₂(100) on amorphous SiO₂", "series": ["XPS lines: the O vacancy in a stack of orthorhombic Hf₀.₅Zr₀.₅O₂(100) on amorphous SiO₂, by its depth at interface 1, orthorhombic Hf₀.₅Zr₀.₅O₂(100) under amorphous SiO₂"], "model": "The clean cell has 261 atoms and is 11.3 × 11.3 Å in the plane. It repeats 13 Å of orthorhombic Hf₀.₅Zr₀.₅O₂ and 13 Å of amorphous SiO₂, with no vacuum. The periodic stack has 13 Å of orthorhombic Hf₀.₅Zr₀.₅O₂(100), at its own lattice, and 13 Å of amorphous SiO₂, with two abrupt interfaces and no hydrogen. The crystal's longest axis is normal to the interfaces, so it is polarised along them, and not across them. The glass was melted and quenched between the crystal's faces, with springs to keep the crystal whole, on the learned potential NEP89, and then annealed on the learned potential PET-MAD, while a restraint kept the layers from polarising along the normal. This one was chosen from 8 that r²SCAN relaxed, by their energies, gaps, built-in fields and odd coordinations. It was made with Hf, of which Zr then replaced half, in an ordered pattern. r²SCAN aged it by keeping whichever of 252 local disturbances lowered it, and relaxed its atoms and its period. It is one model of many possible local structures.", "method": "XPS binding energies by ΔSCF in VASP 6.6.1, with plane waves to 420 eV and PAW potentials, in the screened hybrid HSE06, the meta-GGA r²SCAN and the GGA PBEsol, each self-consistent. A binding energy is the total energy with one core electron taken from one atom, less the ground state's, with the atoms held. The valence electrons relax about the hole. The hole is spherical and has no spin, and the other core electrons are frozen, so there are no multiplets, spin–orbit splittings, satellites or widths. The structures were relaxed beforehand in our DFT code's HSE06. The runs have the one k-point (¼, ¼, ¼). The electron leaves the cell, and the hole's periodic images are removed by this study's own solution of Komsa and Pasquarello's model, with the layers' calculated optical permittivities. That leaves a lone hole at its nearest interface, with the thick layer on each side going on for ever, and with any layer of under 8.5 Å between them as it is. No layer has free carriers. The defect has the lowest form that a search found near its site, from starts that were built by rule or proposed by learned potentials. It's named as it was built, and its bonds show what it became. Only a few of the added and near atoms have a hole. Most near ones were picked for a bond to an added atom or for the largest change of their potential in our DFT code, so they aren't typical. Each charge has the spin that a search for lower electronic states found in our DFT code, and keeps it with the hole. Of the charges that stayed at the defect, those given are up to three that HSE06 has lowest as the Fermi level crosses the gap of orthorhombic Hf₀.₅Zr₀.₅O₂, with the one at its top, and the neutral one of a bare O vacancy. None under −4 was tried, and those over +4 only for some impurities and added protons. The defect's own images are removed by that model too, with static permittivities, and its cell is lined up with the clean stack at the far atoms. The PAW files are Hf_sv_GW, O, Si_GW and Zr_sv. VASP's warning from BRMIX comes once, as a charged cell's run starts from neutral atoms' densities, and is harmless there. Where mixing didn't settle, a run went on by direct minimisation, and any error from FEXCP is that first try's.", "known_errors": "Against measurements, this study's HSE06 values (r²SCAN's at metals) were off on average by 0.32 eV (28.4%) in 55 shifts of atoms at interfaces or defects (with the right sign in 50 of the 51 of 0.3 eV or more), 0.33 eV (12.1%) in 16 shifts between layers (with the right sign in 16 of the 16 of 0.3 eV or more) and 0.42 eV (42% of a typical shift of 1 eV) in 38 lines counted from another element's or from a metal's Fermi level. Our marks are 25% with nine right signs in ten for each of the first two groups, and 0.5 eV for the third. By those, the first misses. Without GeO₂'s values, whose miss led us to change Ge's PAW file, the first group was 0.29 eV (26.6%) off, and the first misses. 49 more measured values have no calculated one. A measured peak's assignment to a bonding is itself often inferred, and some were measured on another shell, as Ga's and Ge's 3d. Of the shifts in the first two groups, O's 12 were 0.50 eV (32.1%) off. As a test of the frozen core, HSE06's shifts between gas molecules were set against all-electron ΔSCF in PySCF: Zr 3d was, in one shift, 0.09 eV (4%) too large; Hf 4f was, on average over 3 shifts, 0.29 eV (21%) too large; O 1s was, on average over 15 shifts, 0.02 eV (1%) off. In r²SCAN, a cell of twice the area moved six shifts in three clean stacks by up to 0.04 eV (4% of a shift of 1 eV), and a 4 × 4 mesh of k-points by up to 0.01. A shift between two layers includes this model's interface dipole. Its error can only be judged from the band offsets, which have the functional's own error too. Over this study's defects the size checks average 0.02, 0.03 and 0.07 eV at charges 0, ±1 and ±2 (about 9, 3 and 6% of the initial-state changes), though far-reaching forms have none. At ±3 and ±4, where few have one, the correction for the defect's images averages 0.4 eV (25%). No higher charge has one, so those are the least sure. ", "conventions": "A shift is positive where the binding energy is higher, and counts from a layer's mean line in the clean stack: Zr 3d, Hf 4f and O 1s from that of the orthorhombic Hf₀.₅Zr₀.₅O₂. A mean line is that of the layer's regular inner atoms, with their mean initial state and the mean screening of up to three of them. A shift's initial-state part is that of the core's Kohn–Sham level in the ground state, and its final-state part is the rest, which comes from how the hole is screened. Each binding energy is calculated as a difference from the same line in a gas, and put on an absolute scale by the measured O 1s at 539.9 eV in H₂O (as given in Huang, J. Chem. Theory Comput., 20, 7990, 2024). A shift uses no measured value. The valence edge of orthorhombic Hf₀.₅Zr₀.₅O₂ is its bulk's, at the layer's middle in the clean stack, in each functional's own bands, and a crystal's includes spin–orbit coupling. Its distance from this cell's last filled level is our DFT code's, with r²SCAN's for PBEsol. A measurement from the Fermi level is higher by that level's height over the edge. An IAO charge is an atom's charge in our DFT code's intrinsic atomic orbitals, in HSE06, without the hole. Atoms keep their numbers in the clean stack. A depth counts from the plane that divides two layers, which an interface's own atoms can lie on either side of. Interface 1 is orthorhombic Hf₀.₅Zr₀.₅O₂(100) under amorphous SiO₂. Interface 2 is orthorhombic Hf₀.₅Zr₀.₅O₂(100) over amorphous SiO₂. Added atoms follow the last. A change is an atom's binding energy with the defect, less its own in the clean stack. Places in Å count from the defect's centre, with z across the layers. A size check is what a cell of twice the area, relaxed again, would add to a line's initial-state part, going by the potential at that atom in our DFT code's HSE06. The values don't include it.", "mean_lines_of_the_clean_stack": [{"line": "Hf 4f", "layer": "orthorhombic Hf₀.₅Zr₀.₅O₂", "inner_atoms": 15, "of_which_a_hole_counts_in_the_mean": 3, "shift_eV": "the zero", "Hf 4f binding energy from the valence edge of orthorhombic Hf₀.₅Zr₀.₅O₂, less that of gaseous HfF₄ from the vacuum, eV": {"HSE06": -11.66, "r²SCAN": -10.88, "PBEsol": -10.62}, "standard_deviation_of_their_initial_state_shifts_in_PBEsol_eV": 0.1, "slope_of_the_layer's_initial_state_shifts_along_z_in_PBEsol_eV_per_nm": 0.14, "part of the line that is screening by the other layers, in the continuum model, eV": 0.06}, {"line": "Zr 3d", "layer": "orthorhombic Hf₀.₅Zr₀.₅O₂", "inner_atoms": 15, "of_which_a_hole_counts_in_the_mean": 3, "shift_eV": "the zero", "Zr 3d binding energy from the valence edge of orthorhombic Hf₀.₅Zr₀.₅O₂, less that of gaseous ZrF₄ from the vacuum, eV": {"HSE06": -11.93, "r²SCAN": -11.14, "PBEsol": -10.85}, "standard_deviation_of_their_initial_state_shifts_in_PBEsol_eV": 0.07, "slope_of_the_layer's_initial_state_shifts_along_z_in_PBEsol_eV_per_nm": 0.14, "part of the line that is screening by the other layers, in the continuum model, eV": 0.05}, {"line": "O 1s", "layer": "orthorhombic Hf₀.₅Zr₀.₅O₂", "inner_atoms": 46, "of_which_a_hole_counts_in_the_mean": 3, "shift_eV": "the zero", "O 1s binding energy from the valence edge of orthorhombic Hf₀.₅Zr₀.₅O₂, eV": {"HSE06": 527.29, "r²SCAN": 527.99, "PBEsol": 528.4}, "standard_deviation_of_their_initial_state_shifts_in_PBEsol_eV": 0.2, "slope_of_the_layer's_initial_state_shifts_along_z_in_PBEsol_eV_per_nm": 0.14, "part of the line that is screening by the other layers, in the continuum model, eV": 0.05}, {"line": "O 1s", "layer": "amorphous SiO₂", "inner_atoms": 40, "of_which_a_hole_counts_in_the_mean": 3, "shift_eV": {"HSE06": 1.84, "r²SCAN": 1.93, "PBEsol": 1.84}, "O 1s binding energy from the valence edge of orthorhombic Hf₀.₅Zr₀.₅O₂, eV": {"HSE06": 529.13, "r²SCAN": 529.92, "PBEsol": 530.24}, "standard_deviation_of_their_initial_state_shifts_in_PBEsol_eV": 0.16, "slope_of_the_layer's_initial_state_shifts_along_z_in_PBEsol_eV_per_nm": -0.28, "part of the line that is screening by the other layers, in the continuum model, eV": -0.11}], "the_same_atoms_in_the_clean_stack": [{"atom": "Zr31", "place": "4.1 Å into the orthorhombic Hf₀.₅Zr₀.₅O₂ from interface 1", "bonds_angstrom": {"O98": 2.101, "O51": 2.102, "O101": 2.108, "O81": 2.138, "O79": 2.148, "O117": 2.199, "O67": 2.275}, "iao_charge": 1.62, "Zr 3d shift, eV": {"HSE06": 0.13, "r²SCAN": 0.13, "PBEsol": 0.12}, "parts_of_PBEsol's_shift_eV": {"initial_state": 0.1, "final_state": 0.02}}, {"atom": "Hf46", "place": "1.3 Å into the orthorhombic Hf₀.₅Zr₀.₅O₂ from interface 1", "bonds_angstrom": {"O243": 1.934, "O117": 2.017, "O121": 2.048, "O225": 2.125, "O233": 2.138, "O98": 2.453, "O103": 2.643}, "iao_charge": 1.56, "Hf 4f shift, eV": {"HSE06": -0.11, "r²SCAN": -0.1, "PBEsol": -0.08}, "parts_of_PBEsol's_shift_eV": {"initial_state": -0.25, "final_state": 0.17}}, {"atom": "O199", "place": "0.6 Å into the amorphous SiO₂ from interface 1", "bonds_angstrom": {"Si187": 1.579, "Hf47": 2.072}, "bond_angles_degrees": [97], "iao_charge": -0.88, "O 1s shift, eV": {"HSE06": -0.18, "r²SCAN": -0.13, "PBEsol": -0.16}, "parts_of_PBEsol's_shift_eV": {"initial_state": -0.93, "final_state": 0.77}}, {"atom": "O243", "place": "0.4 Å into the orthorhombic Hf₀.₅Zr₀.₅O₂ from interface 1", "bonds_angstrom": {"Hf46": 1.934, "Zr42": 1.947}, "bond_angles_degrees": [121], "iao_charge": -0.7, "O 1s shift, eV": {"HSE06": -0.6, "r²SCAN": -0.53, "PBEsol": -0.52}, "parts_of_PBEsol's_shift_eV": {"initial_state": -0.59, "final_state": 0.07}}], "with_the_defect": [{"charge": "+2", "net_spin_moment_mu_B": 0, "Fermi levels at which our DFT code's HSE06 has it lowest of the charges that stayed at the defect, in eV over the valence edge of orthorhombic Hf₀.₅Zr₀.₅O₂ where that layer comes nearest, in a gap of 5.57 eV": [0.0, 4.05], "place": "3.0 Å into the orthorhombic Hf₀.₅Zr₀.₅O₂ from interface 1", "new_bonds_angstrom": {"Zr31–O130": 2.45, "Zr42–O199": 2.35}, "atoms_with_a_hole": [{"atom": "Zr31", "which": "2.4 Å from the defect's centre", "place": "4.2 Å into the orthorhombic Hf₀.₅Zr₀.₅O₂ from interface 1", "bonds_angstrom": {"O51": 2.052, "O101": 2.064, "O67": 2.082, "O81": 2.121, "O79": 2.193, "O117": 2.195, "O130": 2.447}, "iao_charge": 1.6, "Zr 3d shift, eV": {"HSE06": 0.52, "r²SCAN": 0.48, "PBEsol": 0.43}, "parts_of_PBEsol's_shift_eV": {"initial_state": 0.49, "final_state": -0.06}, "change_eV": {"HSE06": 0.39, "r²SCAN": 0.36, "PBEsol": 0.31}, "parts_of_PBEsol's_change_eV": {"initial_state": 0.38, "final_state": -0.07}, "size_check_eV": 0.04}, {"atom": "Hf46", "which": "2.7 Å from the defect's centre", "place": "1.3 Å into the orthorhombic Hf₀.₅Zr₀.₅O₂ from interface 1", "bonds_angstrom": {"O243": 1.948, "O117": 2.016, "O225": 2.073, "O121": 2.075, "O233": 2.076, "O103": 2.32}, "iao_charge": 1.55, "Hf 4f shift, eV": {"HSE06": 0.2, "r²SCAN": 0.18, "PBEsol": 0.16}, "parts_of_PBEsol's_shift_eV": {"initial_state": -0.01, "final_state": 0.17}, "change_eV": {"HSE06": 0.31, "r²SCAN": 0.28, "PBEsol": 0.24}, "parts_of_PBEsol's_change_eV": {"initial_state": 0.24, "final_state": 0.0}, "size_check_eV": 0.03}, {"atom": "O199", "which": "4.1 Å from the defect's centre", "place": "0.1 Å into the amorphous SiO₂ from interface 1", "bonds_angstrom": {"Si187": 1.61, "Hf47": 2.174, "Zr42": 2.352}, "bond_angles_degrees": [94, 103, 128], "iao_charge": -0.87, "O 1s shift, eV": {"HSE06": 1.17, "r²SCAN": 1.16, "PBEsol": 1.07}, "parts_of_PBEsol's_shift_eV": {"initial_state": 0.42, "final_state": 0.65}, "change_eV": {"HSE06": 1.35, "r²SCAN": 1.29, "PBEsol": 1.23}, "parts_of_PBEsol's_change_eV": {"initial_state": 1.35, "final_state": -0.12}, "size_check_eV": 0.06}, {"atom": "O243", "which": "2.2 Å from the defect's centre", "place": "0.8 Å into the orthorhombic Hf₀.₅Zr₀.₅O₂ from interface 1", "bonds_angstrom": {"Zr42": 1.911, "Hf46": 1.948}, "bond_angles_degrees": [154], "iao_charge": -0.7, "O 1s shift, eV": {"HSE06": -0.18, "r²SCAN": -0.15, "PBEsol": -0.18}, "parts_of_PBEsol's_shift_eV": {"initial_state": -0.26, "final_state": 0.08}, "change_eV": {"HSE06": 0.42, "r²SCAN": 0.39, "PBEsol": 0.34}, "parts_of_PBEsol's_change_eV": {"initial_state": 0.33, "final_state": 0.01}, "size_check_eV": 0.03}], "near_atoms_angstrom": {"O130": [-0.83, -2.01, 0.53], "O243": [0.19, -0.03, 2.23], "Hf37": [-0.36, 2.13, -0.65], "Zr31": [0.9, -1.82, -1.19], "O118": [-1.86, 1.33, 0.63], "O117": [2.21, -0.9, 0.32], "Zr42": [-1.63, -0.51, 1.93], "Hf46": [1.97, 0.56, 1.69], "O83": [1.47, 1.7, -1.46], "O51": [0.32, -0.5, -2.64], "O121": [0.93, 2.28, 1.13], "O80": [-1.71, 1.19, -1.95], "O106": [-3.14, -0.93, 0.44], "O81": [-0.81, -2.94, -1.75], "O101": [1.44, -3.27, 0.18], "Zr33": [-3.46, 0.63, -0.95], "O79": [2.75, -1.16, -2.18], "O199": [-1.17, -2.5, 3.08]}, "PBEsol's initial-state changes of the near atoms' lines, with no hole, eV": {"O130 1s": 0.75, "O243 1s": 0.33, "Hf37 4f": 0.31, "Zr31 3d": 0.38, "O118 1s": 0.27, "O117 1s": 0.42, "Zr42 3d": 0.35, "Hf46 4f": 0.24, "O83 1s": 0.35, "O51 1s": 0.47, "O121 1s": 0.28, "O80 1s": 0.31, "O106 1s": 0.46, "O81 1s": 0.23, "O101 1s": 0.46, "Zr33 3d": 0.49, "O79 1s": 0.16}}, {"charge": "0", "net_spin_moment_mu_B": 0, "Fermi levels at which our DFT code's HSE06 has it lowest of the charges that stayed at the defect, in eV over the valence edge of orthorhombic Hf₀.₅Zr₀.₅O₂ where that layer comes nearest, in a gap of 5.57 eV": [4.14, 5.08], "place": "3.0 Å into the orthorhombic Hf₀.₅Zr₀.₅O₂ from interface 1", "atoms_with_a_hole": [{"atom": "Zr31", "which": "2.1 Å from the defect's centre", "place": "4.1 Å into the orthorhombic Hf₀.₅Zr₀.₅O₂ from interface 1", "bonds_angstrom": {"O51": 2.09, "O101": 2.111, "O81": 2.14, "O117": 2.149, "O79": 2.152, "O67": 2.286}, "iao_charge": 1.4, "Zr 3d shift, eV": {"HSE06": -0.62, "r²SCAN": -0.55, "PBEsol": -0.43}, "parts_of_PBEsol's_shift_eV": {"initial_state": 0.05, "final_state": -0.48}, "change_eV": {"HSE06": -0.75, "r²SCAN": -0.68, "PBEsol": -0.55}, "parts_of_PBEsol's_change_eV": {"initial_state": -0.05, "final_state": -0.5}, "size_check_eV": 0.0}, {"atom": "Hf46", "which": "2.5 Å from the defect's centre", "place": "1.3 Å into the orthorhombic Hf₀.₅Zr₀.₅O₂ from interface 1", "bonds_angstrom": {"O243": 1.935, "O117": 2.006, "O121": 2.044, "O225": 2.13, "O233": 2.135, "O103": 2.556}, "iao_charge": 1.41, "Hf 4f shift, eV": {"HSE06": -0.77, "r²SCAN": -0.76, "PBEsol": -0.68}, "parts_of_PBEsol's_shift_eV": {"initial_state": -0.49, "final_state": -0.19}, "change_eV": {"HSE06": -0.66, "r²SCAN": -0.66, "PBEsol": -0.6}, "parts_of_PBEsol's_change_eV": {"initial_state": -0.24, "final_state": -0.36}, "size_check_eV": 0.0}, {"atom": "O199", "which": "4.7 Å from the defect's centre", "place": "0.5 Å into the amorphous SiO₂ from interface 1", "bonds_angstrom": {"Si187": 1.58, "Hf47": 2.073}, "bond_angles_degrees": [97], "iao_charge": -0.88, "O 1s shift, eV": {"HSE06": -0.18, "r²SCAN": -0.13, "PBEsol": -0.15}, "parts_of_PBEsol's_shift_eV": {"initial_state": -0.9, "final_state": 0.75}, "change_eV": {"HSE06": 0.0, "r²SCAN": 0.0, "PBEsol": 0.0}, "parts_of_PBEsol's_change_eV": {"initial_state": 0.03, "final_state": -0.03}, "size_check_eV": 0.0}, {"atom": "O243", "which": "2.5 Å from the defect's centre", "place": "0.5 Å into the orthorhombic Hf₀.₅Zr₀.₅O₂ from interface 1", "bonds_angstrom": {"Zr42": 1.933, "Hf46": 1.935}, "bond_angles_degrees": [126], "iao_charge": -0.69, "O 1s shift, eV": {"HSE06": -0.67, "r²SCAN": -0.6, "PBEsol": -0.58}, "parts_of_PBEsol's_shift_eV": {"initial_state": -0.52, "final_state": -0.06}, "change_eV": {"HSE06": -0.08, "r²SCAN": -0.07, "PBEsol": -0.05}, "parts_of_PBEsol's_change_eV": {"initial_state": 0.07, "final_state": -0.12}, "size_check_eV": 0.0}], "near_atoms_angstrom": {"Hf37": [-0.33, 1.97, -0.61], "Zr31": [0.91, -1.55, -1.09], "Zr42": [-1.58, -0.33, 1.7], "Hf46": [1.77, 0.5, 1.68], "O243": [0.16, -0.18, 2.52], "O117": [2.35, -0.9, 0.37], "O118": [-2.04, 1.49, 0.65], "O121": [0.89, 2.27, 1.16], "O130": [-1.26, -2.31, 0.93], "O83": [1.51, 1.8, -1.54], "O51": [0.36, -0.44, -2.77], "O80": [-1.74, 1.22, -1.99], "O81": [-0.79, -2.72, -1.67], "O106": [-3.18, -0.83, 0.29], "O101": [1.3, -3.14, 0.24], "O79": [2.72, -1.08, -2.15], "Zr33": [-3.51, 0.68, -1.01], "O199": [-1.03, -2.96, 3.52]}, "PBEsol's initial-state changes of the near atoms' lines, with no hole, eV": {"Hf37 4f": -0.11, "Zr31 3d": -0.05, "Zr42 3d": -0.26, "Hf46 4f": -0.24, "O243 1s": 0.07, "O117 1s": 0.16, "O118 1s": 0.09, "O121 1s": 0.06, "O130 1s": 0.1, "O83 1s": 0.06, "O51 1s": 0.08, "O80 1s": 0.01, "O81 1s": 0.0, "O106 1s": 0.0, "O101 1s": 0.01, "O79 1s": 0.01, "Zr33 3d": 0.02}}, {"charge": "−2", "net_spin_moment_mu_B": 0, "Fermi levels at which our DFT code's HSE06 has it lowest of the charges that stayed at the defect, in eV over the valence edge of orthorhombic Hf₀.₅Zr₀.₅O₂ where that layer comes nearest, in a gap of 5.57 eV": [5.18, 5.57], "place": "3.0 Å into the orthorhombic Hf₀.₅Zr₀.₅O₂ from interface 1", "new_bonds_angstrom": {"Zr31–O130": 2.37, "Hf49–O106": 2.37}, "broken_bonds_angstrom": {"Zr31–O79": 2.86}, "atoms_with_a_hole": [{"atom": "Zr31", "which": "1.7 Å from the defect's centre", "place": "3.8 Å into the orthorhombic Hf₀.₅Zr₀.₅O₂ from interface 1", "bonds_angstrom": {"O81": 2.129, "O51": 2.133, "O101": 2.159, "O117": 2.269, "O130": 2.366, "O67": 2.737}, "iao_charge": 1.12, "Zr 3d shift, eV": {"HSE06": -2.51, "r²SCAN": -2.21, "PBEsol": -1.88}, "parts_of_PBEsol's_shift_eV": {"initial_state": -0.92, "final_state": -0.96}, "change_eV": {"HSE06": -2.64, "r²SCAN": -2.34, "PBEsol": -2.01}, "parts_of_PBEsol's_change_eV": {"initial_state": -1.03, "final_state": -0.98}, "size_check_eV": 0.02}, {"atom": "Hf46", "which": "2.4 Å from the defect's centre", "place": "1.3 Å into the orthorhombic Hf₀.₅Zr₀.₅O₂ from interface 1", "bonds_angstrom": {"O243": 1.922, "O117": 2.011, "O121": 2.051, "O225": 2.138, "O233": 2.179, "O103": 2.622}, "iao_charge": 1.35, "Hf 4f shift, eV": {"HSE06": -1.6, "r²SCAN": -1.54, "PBEsol": -1.35}, "parts_of_PBEsol's_shift_eV": {"initial_state": -1.11, "final_state": -0.24}, "change_eV": {"HSE06": -1.5, "r²SCAN": -1.44, "PBEsol": -1.27}, "parts_of_PBEsol's_change_eV": {"initial_state": -0.86, "final_state": -0.41}, "size_check_eV": 0.01}, {"atom": "O199", "which": "4.7 Å from the defect's centre", "place": "0.5 Å into the amorphous SiO₂ from interface 1", "bonds_angstrom": {"Si187": 1.579, "Hf47": 2.074}, "bond_angles_degrees": [97], "iao_charge": -0.88, "O 1s shift, eV": {"HSE06": -0.51, "r²SCAN": -0.45, "PBEsol": -0.45}, "parts_of_PBEsol's_shift_eV": {"initial_state": -1.23, "final_state": 0.78}, "change_eV": {"HSE06": -0.33, "r²SCAN": -0.32, "PBEsol": -0.29}, "parts_of_PBEsol's_change_eV": {"initial_state": -0.3, "final_state": 0.01}, "size_check_eV": 0.02}, {"atom": "O243", "which": "2.6 Å from the defect's centre", "place": "0.4 Å into the orthorhombic Hf₀.₅Zr₀.₅O₂ from interface 1", "bonds_angstrom": {"Hf46": 1.922, "Zr42": 1.974}, "bond_angles_degrees": [118], "iao_charge": -0.7, "O 1s shift, eV": {"HSE06": -1.45, "r²SCAN": -1.34, "PBEsol": -1.26}, "parts_of_PBEsol's_shift_eV": {"initial_state": -1.12, "final_state": -0.14}, "change_eV": {"HSE06": -0.86, "r²SCAN": -0.81, "PBEsol": -0.74}, "parts_of_PBEsol's_change_eV": {"initial_state": -0.53, "final_state": -0.21}, "size_check_eV": 0.05}], "near_atoms_angstrom": {"Zr31": [0.43, -1.47, -0.78], "Hf37": [-0.35, 1.93, -0.6], "Zr42": [-1.56, -0.29, 1.6], "Hf46": [1.7, 0.48, 1.67], "O117": [2.31, -0.9, 0.35], "O243": [0.13, -0.11, 2.62], "O130": [-1.09, -2.25, 0.86], "O118": [-2.1, 1.53, 0.63], "O51": [0.33, -0.45, -2.66], "O121": [0.89, 2.3, 1.15], "O83": [1.48, 1.81, -1.55], "O80": [-1.77, 1.26, -2.06], "O101": [1.3, -3.14, 0.27], "O81": [-0.88, -2.89, -1.68], "O106": [-3.45, -0.88, 0.53], "Zr33": [-3.45, 0.59, -0.95], "Hf38": [-2.63, -2.51, -0.68], "O199": [-1.0, -2.95, 3.48]}, "PBEsol's initial-state changes of the near atoms' lines, with no hole, eV": {"Zr31 3d": -1.03, "Hf37 4f": -0.37, "Zr42 3d": -0.89, "Hf46 4f": -0.86, "O117 1s": -0.45, "O243 1s": -0.53, "O130 1s": 0.31, "O118 1s": -0.08, "O51 1s": -0.15, "O121 1s": -0.26, "O83 1s": -0.25, "O80 1s": -0.38, "O101 1s": -0.42, "O81 1s": -0.3, "O106 1s": -0.23, "Zr33 3d": -0.38, "Hf38 4f": -0.44}}], "agreement_of_the_functionals_on_the_changes": {"margin": 0.1, "all methods": {"on_each_atom's_sign": {"agree": 10, "disagree": 0, "too_close_to_tell": 2}, "on_each_pair's_order": {"agree": 61, "disagree": 0, "too_close_to_tell": 5}}, "r²SCAN against HSE06": {"on_each_atom's_sign": {"agree": 10, "disagree": 0, "too_close_to_tell": 2}, "on_each_pair's_order": {"agree": 62, "disagree": 0, "too_close_to_tell": 4}, "mean_difference": 0.0292, "mean_absolute_difference_as_percent_of_the_mean_size": 7.0, "mean_absolute_difference_in_changes_between_atoms_as_percent_of_their_mean_size": 7.7}, "PBEsol against HSE06": {"on_each_atom's_sign": {"agree": 10, "disagree": 0, "too_close_to_tell": 2}, "on_each_pair's_order": {"agree": 61, "disagree": 0, "too_close_to_tell": 5}, "mean_difference": 0.08, "mean_absolute_difference_as_percent_of_the_mean_size": 17.9, "mean_absolute_difference_in_changes_between_atoms_as_percent_of_their_mean_size": 18.3}}, "median minutes for one hole on 32 CPUs, with each functional starting from the last one's orbitals": {"PBEsol": 7.5, "r²SCAN": 7.6, "HSE06": 42.5}, "run_times": ["single points of the ground state in VASP, in PBEsol, then r²SCAN, then HSE06, 4 runs (260 to 261 atoms): 3,452 to 6,824 s each on 32 vCPUs (AMD EPYC, Intel Xeon).", "single points with a core hole in VASP, in PBEsol, then r²SCAN, then HSE06, 28 runs (260 to 261 atoms): 2,379 to 5,264 s each on 32 vCPUs (AMD EPYC, Intel Xeon)."]}